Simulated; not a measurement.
{"formula": "Mg13Ga3", "space_group": "Amm2", "property": "relaxed structure and formation energy", "method": {"name": "r²SCAN", "program": "dft", "known_error": "On alloys and other crystals with few anions or none in our tests, it missed measured formation enthalpies by 0.05 eV per atom and volumes by 1.5% on average. Its competing phases and elements may have used any of our builds. Put on one zero, their energies agreed within 0.13 meV per atom in nine of ten, but about one magnetic run in fifty ended in another state."}, "notes": ["The hull is built from a list of measured and predicted phases of these elements, in the same method. Most of those were relaxed by a learned potential and then loosely by DFT, which in a few left the potential's cell as it was.", "The states at the Fermi level are averaged over about 0.1 eV.", "A label such as Mg1 counts that element's sites, in the structure's order.", "The formation energy is relative to hcp Mg and α-Ga.", "Our list of phases has no other structure of this formula, so none was compared."], "values": {"formation_energy_eV_per_atom": -0.033, "energy_above_hull_meV_per_atom": 60, "cohesive_energy_eV_per_atom": 1.95, "band_gap_eV": 0.0, "states_at_fermi_level_per_eV_per_atom": 0.35, "unenhanced_sommerfeld_coefficient_mJ_per_K2_per_mol_of_atoms": 0.83, "density_g_per_cm3": 2.56, "volume_Å3_per_atom": 21.29, "magnetic_order": "none", "dimensions_of_bonding": 3, "is_polar": true, "nearest_neighbours_Å": {"Ga–Ga": 2.7, "Mg–Ga": 2.86, "Mg–Mg": 2.97}, "neighbours": {"Mg1, Mg3 and Mg5": "2 Ga at 2.86 to 2.99 Å and 10 Mg at 2.97 to 3.56 Å", "Mg2": "8 Mg (2 at 2.97, 4 at 3.05 and 2 at 3.39 Å) and 4 Ga (2 at 3.19 and 2 at 3.23 Å) [anticuboctahedron]", "Mg4": "1 Ga at 2.88 Å and 11 Mg at 3.07 to 3.46 Å [anticuboctahedron]", "Mg6": "3 Ga (2 at 2.89 and 1 at 2.93 Å) and 9 Mg at 3.18 to 3.56 Å", "Mg7": "2 Ga at 2.90 and 2.96 Å and 10 Mg at 3.05 to 3.25 Å [anticuboctahedron]", "Ga1": "10 Mg at 2.88 to 3.23 Å", "Ga2": "1 Ga at 2.70 Å and 9 Mg at 2.86 to 3.19 Å"}, "lowest_mixture_of_other_formulas": [{"formula": "Mg5Ga2", "space_group": "Ibam", "share_of_atoms": 0.656, "formation_energy_eV_per_atom": -0.142, "structure_is_from": "the Materials Project"}, {"formula": "Mg", "share_of_atoms": 0.344}], "energy_above_that_mixture_meV_per_atom": 60}, "structure": {"cell": {"a": 6.37, "b": 9.749, "c": 10.97}, "sites": [["Mg", "2a", 0, 0, 0], ["Mg", "2a", 0, 0, 0.4931], ["Mg", "2b", 0.5, 0, 0.0145], ["Mg", "4c", 0.2577, 0, 0.7638], ["Mg", "4d", 0, 0.2434, 0.3298], ["Mg", "4e", 0.5, 0.1937, 0.338], ["Mg", "8f", 0.2512, 0.2447, 0.5855], ["Ga", "2b", 0.5, 0, 0.5422], ["Ga", "4c", 0.2119, 0, 0.2298]], "relaxed_in": "r²SCAN", "before_relaxation": {"source": "a calculated one from the Alexandria database", "space_group": "Amm2", "cell": {"a": 6.219, "b": 9.987, "c": 11.133}, "sites": [["Mg", "2a", 0, 0, 0], ["Mg", "2a", 0, 0, 0.491], ["Mg", "2b", 0.5, 0, 0.0012], ["Mg", "4c", 0.2538, 0, 0.7561], ["Mg", "4d", 0, 0.2442, 0.3307], ["Mg", "4e", 0.5, 0.2153, 0.3411], ["Mg", "8f", 0.2504, 0.245, 0.5867], ["Ga", "2b", 0.5, 0, 0.5337], ["Ga", "4c", 0.237, 0, 0.2312]]}}, "notes_on_the_results": {"notes": ["DFT reaches this structure both by itself and after a learned potential has taken the relaxation's first steps. No distortion of lower symmetry was looked for, except any that an order of spins or orbitals brings, so the crystal may be unstable against one.", "The relaxed crystal is itself among the listed phases, one from Alexandria.", "No moments survive from a start with parallel spins."]}, "run_times": {"relaxation_and_ground_state": ["The learned potential PET-MAD, first guess at the structure, which DFT may not use (16 atoms): 18 s on 4 vCPUs (AMD EPYC).", "r²SCAN single point, 3 runs (16 atoms): from 11 s (96 k-points, light settings) to 29 s (36 k-points, spin-polarised) on 4 vCPUs (AMD EPYC), summing to 67 s.", "r²SCAN single point, 2 runs (16 atoms): 8 s (250 k-points) and 10 s (96 k-points, spin-polarised, light settings) on 16 vCPUs (AMD EPYC).", "r²SCAN relaxation, 4 runs (16 atoms): from 9 s (48 k-points, 4 steps) to 22 s (250 k-points, 5 steps) on 16 vCPUs (AMD EPYC), summing to 63 s.", "r²SCAN single point with band energies (16 atoms, 128 k-points, bands at 134 k-points): 27 s on 16 vCPUs (AMD EPYC).", "Together these used 34 vCPU-minutes."]}}